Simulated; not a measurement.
{"fragment": "O", "formula": "O", "covered_by": "N*, 8 in the cell, or 7.1 a nm²", "face": "Mo(110)", "about": "Part of a network of reactions for the thermal atomic layer deposition of Mo on itself. The slab was cut from the crystal at rev-vdW-DF2's lattice (a = 3.149 Å), and is 6.7 Å thick, with its lowest 50% of atoms held. In rev-vdW-DF2's tests of this slab with Cl, CO and an adatom, a finer k-mesh than the energies' moved an energy of adsorption by up to 0.03 eV (1.5%), a wider cell (where the site was the same) by 0.02 eV (0.8%), and more held layers by 0.02 eV (0.9%), where the percentages are of those energies' mean size. ", "method": "Plane-wave PAW DFT in our DFT code. rev-vdW-DF2 made the structures and vibrations, from starts that learned potentials proposed, and r²SCAN+rVV10, optB88-vdW and RPBE are single points on those structures. optB88-vdW is close kin to rev-vdW-DF2, so their agreement shows little. RPBE has no dispersion, so it binds large fragments too weakly, to the slab and to each other. A star marks what is adsorbed. Energies are electronic, with no zero-point energy unless they say so. PET-MAD ran with D3 dispersion. The slab is Mo64, with its lowest 32 atoms held, in a cell of 1.12 nm² by 20 Å, with a dipole correction. Its k-mesh is 2×2 shifted for structures and 3×3 for energies, which are extrapolated from a Gaussian smearing of 0.2 eV. Each energy had a search for lower electronic states. rev-vdW-DF2's also tested for a magnet, and the other methods have spin only where it found one. In a bond or a structure the slab's atoms are marked (s) and the layer's (l), and z is from the slab's highest atom under the layer alone. Atoms count as bonded within 1.22 times the sum of their covalent radii plus 0.1 Å, and hollows of different stacking aren't told apart. Wavenumbers are with the slab held still, so by the reduced mass the stretch of a bond to one of its atoms is too low, by up to about half where that atom is much the lighter. The layer is held still too, so the stretch of a heavy atom's bond to one of its light atoms can be several times too low. The layer's copies are spectators, and whatever the equation names is added to them. Every structure has that same count, which stay whole on the slab but are arranged anew, and its energy is taken against the layer alone, as its own search arranged it, which needn't be the lowest way. What is added can squeeze the spectators into the rest of a small cell, which can cost more than on a wide face at this coverage. Only a metal atom that is added, bare or in a complex, may bond to spectators, and not if one of its ligands is their like. Any other bond to one counts as another species, and so as another step. Whether such a layer would form, or last at a process's temperature, isn't tested here.", "the_layer_alone_in_rev-vdW-DF2": {"copies_by_their_bonds": {"N to 3 Mo": 6, "N to 4 Mo": 2}}, "known_errors": ["Against 9 binding energies of H, O and small molecules on Ru, Rh and Ir, derived from measurements, the mean absolute error was 0.33 eV (29% of the mean size) in rev-vdW-DF2, 0.49 (43%) in r²SCAN+rVV10, 0.33 (29%) in optB88-vdW and 0.29 (25%) in RPBE. In rev-vdW-DF2, all of them were too strong. RPBE's error is mostly that of NH₃ and two alkanes, which it binds too weakly or not at all. In rev-vdW-DF2, 7 differences between them of over 0.2 eV (0.61 on average) were 25% off, and 100% had the right sign. So rev-vdW-DF2 missed our pass mark (0.2 eV and 25%, with differences under 50% off and 85% right in sign). Trends between faces are barely tested. No measured case had a halogen, a precursor or a large ligand, or was on Mo or a compound.", "That check is of clean faces. Among spectators only two values were checked, water's binding among O on Ru and CO's barrier to burning among O on Rh (with 0.44 of a layer, against the measured 0.5), and the mean absolute error was 0.18 eV (20% of the mean size) in rev-vdW-DF2, 0.33 (37%) in r²SCAN+rVV10, 0.18 (21%) in optB88-vdW and 0.27 (30%) in RPBE. These are too few for a pass.", "A lower arrangement may exist. A fragment that is no step's reactant has seldom had such a start.", "Of 161 random states and tops on covered faces, a search twice as long from another seed found one lower by over 0.1 eV for 29 (18%), by 1.12 eV at most, and only a higher one for 25. It found one for 1 of the 2 that had none.", "In 14 random cases with no spin in the narrower cells, VASP's r²SCAN+rVV10 gave the saddles' heights over their two ends within 0.008 eV of this program's on average (1.0% of their mean size), and 0.04 eV at worst."], "search": "The learned potential PET-MAD relaxed 56 starts, and then 32 changes to the lowest. Another learned potential relaxed the lowest again. DFT relaxed 4 of the proposed structures.", "reaction": "H2O(g) → O* + H2(g)", "its_energy_eV": {"covered": {"rev-vdW-DF2": -1.34, "r²SCAN+rVV10": -1.37, "optB88-vdW": -1.4, "RPBE": -0.88, "range": "0.52 eV, 42% of their mean size (0.06 eV without RPBE)", "signs": "agree"}, "clean": {"rev-vdW-DF2": -1.82, "r²SCAN+rVV10": -1.92, "optB88-vdW": -1.91, "RPBE": -1.41}}, "rise_from_the_clean_face_eV": {"rev-vdW-DF2": 0.49, "r²SCAN+rVV10": 0.55, "optB88-vdW": 0.51, "RPBE": 0.52, "range": "0.06 eV, 12% of their mean size (0.06 eV without RPBE)", "signs": "agree"}, "in_rev-vdW-DF2": {"bonded": "O to 3 Mo", "bonded_on_the_clean_face": "O to 3 Mo", "bonds_to_the_slab_Å": {"O1–Mo(s)": [1.98, 2.02, 2.06]}, "bader_charge_e": -1.04, "work_function_eV": {"the_layer_alone": 5.34, "with_it": 5.4}, "wavenumbers_cm-1": "358 422 527", "to_the_nearest_spectators_Å": ["O1–N(l) 3.03", "O1–N(l) 3.34", "O1–N(l) 3.45"], "structure_Å": "O1 0.00 0.00 1.13; Mo(s) -0.29 -1.71 0.04; Mo(s) -1.23 0.86 -0.21; Mo(s) 1.52 0.70 0.08; N(l) -1.83 -2.42 1.04; N(l) 3.02 1.43 1.05; N(l) 1.55 -3.08 0.99"}, "run_times": ["a search for a fragment's layers with the learned potential PET-MAD (86 atoms): 2,232 s on 16 vCPUs (AMD EPYC).", "anneals by molecular dynamics, and relaxations with a learned potential, and not DFT (72 atoms): 93 s on one shared H100.", "relaxations with a learned potential, and not DFT, 2 runs (72 to 73 atoms): 1 to 2 s each on one shared H100.", "rev-vdW-DF2 relaxation of a slab in our DFT code, 9 runs (72 to 73 atoms): 46 to 159 s each on 16 vCPUs (AMD EPYC, Intel Xeon).", "rev-vdW-DF2 single point on a slab in our DFT code, with a search for lower electronic states, 4 runs (72 to 73 atoms): 44 to 462 s each on 16 vCPUs (AMD EPYC, Intel Xeon).", "a search for a fragment's poses with the learned potential PET-MAD (65 atoms): 39 s on 16 vCPUs (AMD EPYC).", "a search for a fragment's poses among spectators with the learned potential PET-MAD (73 atoms): 336 s on 16 vCPUs (AMD EPYC).", "r²SCAN+rVV10 single point on a slab in our DFT code, with a search for lower electronic states, 2 runs (72 to 73 atoms): 210 to 295 s each on 16 vCPUs (Intel Xeon).", "optB88-vdW single point on a slab in our DFT code, with a search for lower electronic states, 2 runs (72 to 73 atoms): 69 to 126 s each on 16 vCPUs (AMD EPYC, Intel Xeon).", "RPBE single point on a slab in our DFT code, with a search for lower electronic states, 2 runs (72 to 73 atoms): 37 to 71 s each on 16 vCPUs (Intel Xeon).", "rev-vdW-DF2 force constants of an adsorbate by finite differences in our DFT code (73 atoms): 104 s on 16 vCPUs (Intel Xeon)."]}